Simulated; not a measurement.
{"formula": "CoPtF6", "space_group": "R-3", "property": "dielectric response", "method": {"name": "r²SCAN+U (U = 2.3 eV on Co) finite displacements for the vibrations and the Born charges, by forces and Berry phases, and HSE06 perturbation theory for the electronic permittivity, at 0 K, in its magnetic order", "program": "dft", "known_error": "In our tests of this method on magnetic insulators in which HSE06 gave a value, most of them with a U, the electronic permittivity was typically 5% from the measured one (12 crystals, whose mean errors reached 10%), and the static one typically 7% (15, many measured at room temperature, whose mean errors reached 21%)."}, "notes": ["Perturbation theory here doesn't take r²SCAN with spin, so the electronic permittivity is HSE06's, on the same structure.", "The indices and the reflectance, at normal incidence, hold well below the gap and above the vibrations, and the polarisability is by Clausius and Mossotti's relation. A single permittivity is a mean over directions, and the single index and the reflectance follow from the mean electronic permittivity. The principal indices are listed lowest first, and the birefringence is their spread.", "Tensors have x along a and y in the plane of a and b, and a Born tensor is that of the atom at its site's listed position, with a row for each direction of the field.", "The listed frequencies are harmonic, at Γ and transverse, with each degenerate set given once. Stability away from Γ wasn't calculated.", "The values leave out spin–orbit coupling.", "The remaining notes are on the crystal's structure and ground state.", "In our tests on five chlorides and bromides, the gap in r²SCAN with a U was up to 1.5 eV too narrow. We have tested no fluoride, whose gap may be several eV too narrow.", "r²SCAN+U can choose the wrong magnetic order, or give one to a crystal that really has none."], "values": {"static_permittivity": 4.78, "electronic_permittivity": 2.96, "ionic_permittivity": 1.81, "refractive_index": 1.72, "principal_refractive_indices": [1.707, 1.707, 1.749], "birefringence": 0.043, "reflectance_below_the_gap": 0.07, "electronic_polarisability_Å3_per_formula_unit": 9.31, "static_permittivity_tensor": [[4.4, 0, 0], [0, 4.4, 0], [0, 0, 5.52]], "electronic_permittivity_tensor": [[2.91, 0, 0], [0, 2.91, 0], [0, 0, 3.06]], "born_charges_e": [{"site": "Co", "mean": 2.45, "tensor": [[2.28, -0.46, 0], [0.46, 2.28, 0], [0, 0, 2.8]]}, {"site": "Pt", "mean": 3.28, "tensor": [[3.23, 0.36, 0], [-0.36, 3.23, 0], [0, 0, 3.37]]}, {"site": "F", "mean": -0.95, "tensor": [[-0.96, -0.45, 0.61], [-0.48, -0.87, 0.53], [0.58, 0.51, -1.03]]}], "infrared_active_frequencies_cm-1": [193, 200, 226, 254, 352, 360, 562, 564], "permittivity_that_each_adds": [0.43, 0.28, 0.03, 0.03, 0.07, 0.19, 0.29, 0.49], "other_optical_frequencies_cm-1": [149, 226, 251, 265, 568, 593], "highest_polar_longitudinal_frequency_cm-1": 642}, "structure": {"cell": {"a": 4.997, "c": 13.691}, "sites": [["Co", "3a", 0, 0, 0], ["Pt", "3b", 0, 0, 0.5], ["F", "18f", 0.0087, 0.3542, 0.2487]], "relaxed_in": "r²SCAN+U (U = 2.3 eV on Co)", "starting_structure": "a measured one from the Crystallography Open Database"}, "ground_state": {"method": "r²SCAN+U", "program": "dft", "energy_above_hull_meV_per_atom": 0, "magnetic_order": "ferromagnetic"}, "notes_on_the_results": {"notes": ["Of the 1.81 that the ions add to the mean permittivity, 0.49 comes from the vibration at 564 cm⁻¹ (kinetic energy 85% F and 15% Pt), 0.43 from that at 193 cm⁻¹ (65% Co and 30% F) and 0.29 from that at 562 cm⁻¹ (84% F and 16% Pt). The polar vibrations' mean frequency, weighted by what each adds and taken over inverse squares, is 274 cm⁻¹.", "The lowest optical vibration's kinetic energy is 100% F, and the highest one's 100% F.", "The structure's symmetry forbids piezoelectricity.", "For comparison, the crystal was relaxed again and calculated wholly in PBEsol, with a U of 3.32 eV on Co. Its volume there is 0.8% larger. That gives a mean electronic permittivity of 3.62 and a static one of 5.47, with the lowest vibration at 139 cm⁻¹. That relaxation, and any run in PBEsol with phonons or Berry phases, count in this record's times, but not in its values."]}, "run_times": {"this_property": ["r²SCAN+U finite-difference Γ-point phonons with their ground state (8 atoms, 196 k-points, spin-polarised): 3.8 min on 16 vCPUs (AMD EPYC).", "r²SCAN+U single point with Berry-phase polarisation (8 atoms, 6×6×6 k-mesh, spin-polarised): 37 s on 4 vCPUs (AMD EPYC).", "r²SCAN+U single point with Berry-phase polarisation, 8 runs (8 atoms, 6×6×6 k-mesh, spin-polarised): 30 to 48 s each on 16 vCPUs (AMD EPYC), summing to 5.3 min.", "HSE06 single point (8 atoms, 50 k-points, spin-polarised): 44 s on 16 vCPUs (AMD EPYC).", "HSE06 DFPT permittivity and Born charges with their ground state (8 atoms, 50 k-points, 72-point k-mesh for the field's response in a reduced basis, 3×3×3 k-mesh for the exact exchange in that response, spin-polarised): 14 min on 32 vCPUs (AMD EPYC).", "PBEsol+U single point, 5 runs (8 atoms, spin-polarised): from 4 s (4×4×4 k-mesh, light settings) to 15 s (432 k-points) on 4 vCPUs (AMD EPYC), summing to 41 s.", "PBEsol+U search for the lowest filling of the orbitals, 2 runs (8 atoms, 3×3×3 k-mesh, spin-polarised, light settings): 3 to 13 s each on 4 vCPUs (AMD EPYC).", "PBEsol+U relaxation (8 atoms, 98 k-points, spin-polarised, 6 steps): 14 s on 4 vCPUs (AMD EPYC).", "PBEsol+U single point with band energies, 2 runs (8 atoms, 432 k-points, spin-polarised): 13 s (bands at 90 k-points) and 15 s (bands at 7 k-points) on 4 vCPUs (AMD EPYC).", "PBEsol+U DFPT Γ-point phonons, permittivity and Born charges with their ground state (8 atoms, 162 k-points, 648-point k-mesh for the field's response in a reduced basis, spin-polarised): 4.1 min on 16 vCPUs (AMD EPYC).", "Together these used 11 vCPU-hours."]}}